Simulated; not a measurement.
{"formula": "Dy2HfS5", "space_group": "Pnma", "property": "lattice thermal conductivity", "of": {"temperature_K": 300}, "method": {"name": "the phonons' Boltzmann equation with three-phonon, four-phonon and isotope scattering, and wave-like tunnelling between branches, on forces from r²SCAN", "program": "Our DFT code, phono3py 4.13 and FourPhonon 1.3, with our own scripts for the force constants", "known_error": "In our test of r²SCAN near 300 K on 44 crystals that are bonded in three dimensions, it lay typically 13% above single crystals' measured values and 50% above polycrystals', and one in ten was off by a factor of 2."}, "notes": ["The crystal is taken as perfectly ordered, and any mixing of its elements on one kind of site, as in a solid solution, would usually lower the conductivity, and greatly if their masses differ widely.", "The conductivity is a mean over directions, for the perfect lattice as it is at 0 K, whether or not that survives to this temperature.", "The force constants were fitted to the forces in 46 randomly displaced supercells, with Born charges found by perturbation theory in our DFT code with r²SCAN.", "The strongest bonds set the cubic forces' share, which says little of a loosely held atom.", "The carriers' medians are weighted by the heat that each mode carries, and that of the free path needn't be the product of the other two. These medians follow whichever modes still carry the heat, so more scattering can raise them.", "Branches are counted from the lowest at each wavevector.", "The phonons' mesh has 245 wavevectors, and a listed mode's share of the heat is that of all its equivalent wavevectors together. The modes nearest Γ also stand for the longer waves that the mesh misses, so their shares, and those of the lowest frequencies, depend on the mesh.", "Tunnelling between branches is in the conductivity, and is left out of the shares of the heat and of the medians.", "The 4f levels of Dy, which scatter phonons and hold heat in a real crystal, are left out.", "Wavevectors q are in the reciprocal axes of the conventional cell.", "Our tests of these vibrations against measurement had no crystal with a partly filled 4f shell in the core.", "The values leave out spin–orbit coupling.", "The remaining notes are on the crystal's structure and ground state.", "Dy is calculated as trivalent, with its 4f electrons held in the core, so their moment and levels are left out. Its PAW file is pslibrary's, regenerated with an added f projector that was set by agreement with VASP.", "The gap in r²SCAN is typically 20 to 30% too narrow, by our tests.", "The ground state's values with spin–orbit coupling are our DFT code's without it, plus the changes that VASP finds in r²SCAN, since our DFT code can't add it with our PAW files that hold 4f electrons in the core."], "structure": {"cell": {"a": 11.524, "b": 7.719, "c": 7.243}, "sites": [["Dy", "8d", 0.1787, 0.0026, 0.0218], ["Hf", "4c", 0.4946, 0.25, 0.0751], ["S", "4c", 0.2073, 0.25, 0.3105], ["S", "4c", 0.3188, 0.25, 0.8324], ["S", "4c", 0.4966, 0.25, 0.4473], ["S", "8d", 0.0936, 0.0358, 0.6605]], "relaxed_in": "r²SCAN", "starting_structure": "a calculated one from the Materials Project"}, "values": {"conductivity_W_per_m_K": 3.2, "conductivity_by_axis_W_per_m_K": {"a": 2.6, "b": 3.5, "c": 3.4}, "isotopically_pure_conductivity_W_per_m_K": 3.2, "conductivity_in_100_nm_grains_W_per_m_K": 2.1, "conductivity_by_axis_within_one_100_nm_grain_W_per_m_K": {"a": 1.6, "b": 2.3, "c": 2.3}, "frequency_below_which_heat_is_carried_in_100_nm_grains_cm-1": {"50%": 54, "90%": 129}, "percent_of_heat_by_the_lowest_three_branches_in_100_nm_grains": 58, "lattice_thermal_diffusivity_mm2_per_s": 1.7, "isochoric_heat_capacity_MJ_per_m3_K": 1.88, "heat_carriers": {"median_free_path_nm": 44, "median_speed_km_per_s": 2.4, "median_lifetime_ps": 17, "percent_of_heat_capacity_that_carries_half_the_heat": 0.57}, "frequency_below_which_heat_is_carried_cm-1": {"50%": 41, "90%": 106}, "percent_of_heat_by_frequency_cm-1": {"0 to 20": 10, "20 to 40": 34, "40 to 60": 27, "60 to 80": 12, "80 to 100": 6, "100 to 120": 4, "120 to 140": 2, "140 to 160": 1, "over 160": 5}, "percent_of_heat_by_branch": {"1": 24, "2": 23, "3": 25, "4": 3, "5": 3, "6": 1, "7 to 96": 21}, "modes_that_carry_the_most_heat": [{"branch": 3, "at": "q = (0, 1/7, 0)", "equivalent_wavevectors": 2, "frequency_cm-1": 31, "speed_km_per_s": 5.0, "lifetime_ps": 62, "percent_of_heat": 5.0}, {"branch": 3, "at": "q = (1/5, 0, 0)", "equivalent_wavevectors": 2, "frequency_cm-1": 25, "speed_km_per_s": 4.2, "lifetime_ps": 55, "percent_of_heat": 3.0}, {"branch": 3, "at": "q = (0, 0, 1/7)", "equivalent_wavevectors": 2, "frequency_cm-1": 31, "speed_km_per_s": 4.6, "lifetime_ps": 37, "percent_of_heat": 2.8}, {"branch": 3, "at": "q = (1/5, 1/7, 0)", "equivalent_wavevectors": 4, "frequency_cm-1": 41, "speed_km_per_s": 4.6, "lifetime_ps": 24, "percent_of_heat": 2.8}, {"branch": 3, "at": "q = (1/5, 0, 1/7)", "equivalent_wavevectors": 4, "frequency_cm-1": 40, "speed_km_per_s": 4.1, "lifetime_ps": 26, "percent_of_heat": 2.5}, {"branch": 2, "at": "q = (1/5, 0, 0)", "equivalent_wavevectors": 2, "frequency_cm-1": 16, "speed_km_per_s": 2.8, "lifetime_ps": 100, "percent_of_heat": 2.4}, {"branch": 3, "at": "q = (0, 1/7, 1/7)", "equivalent_wavevectors": 4, "frequency_cm-1": 44, "speed_km_per_s": 4.6, "lifetime_ps": 19, "percent_of_heat": 2.3}, {"branch": 2, "at": "q = (1/5, 1/7, 1/7)", "equivalent_wavevectors": 8, "frequency_cm-1": 29, "speed_km_per_s": 2.6, "lifetime_ps": 32, "percent_of_heat": 2.3}], "heat_capacity_weighted_anharmonic_linewidth_percent_of_frequency": 1.9, "cubic_forces_at_classical_thermal_displacements_percent_of_harmonic": 15, "four_phonon_percent_of_heat_carrying_phonons_scattering": 4, "tunnelling_percent_of_conductivity": 8}, "ground_state": {"method": "r²SCAN", "program": "our DFT code", "energy_above_hull_meV_per_atom": 5, "magnetic_order_without_4f_moments": "none"}, "notes_on_the_results": {"notes": ["The conductivity would be 3% higher without four-phonon scattering, and unchanged in the relaxation-time approximation.", "Our own correction for the longest sound waves, which phono3py's mesh samples poorly, gives 15% of the conductivity.", "The grains' walls are taken to scatter every phonon. The conductivity in grains includes 0.27 W/(m K) of tunnelling, which was calculated again with the walls' scattering added to the modes' widths. The values by axis within one grain include tunnelling.", "Tunnelling isn't calculated again for the mean values without four-phonon scattering and with one isotope of each element, but is held at 0.27 W/(m K).", "By the fitted force constants, the lowest optical mode at Γ is 60 cm⁻¹, with 83% of its kinetic energy on Dy and 12% on S; and the lowest mode of the waves that double the cell, at q = (1/2, 0, 0), is 38 cm⁻¹, moving the atoms mostly along b, with 54% of its kinetic energy on Dy, 26% on Hf and 20% on S. Under 40 cm⁻¹ the fit can be off by tens of cm⁻¹, and can hide a weak instability. A mode can be low because its atoms are heavy, so these shares needn't show which atom is held most loosely.", "A separate calculation of its harmonic spectrum, by frozen waves, found no imaginary mode at its own wavevectors."]}, "run_times": {"this_property": ["Drawing of randomly displaced supercells: 2 s on 4 vCPUs (AMD EPYC).", "Our DFT code, r²SCAN single point, 44 runs: from 50 s (96 atoms, 4 k-points) to 8.4 min (128 atoms, 6 k-points) on 4 vCPUs, summing to 1.9 h.", "Our DFT code, r²SCAN single point, 2 runs (160 atoms, 6 k-points): 5 s each on one H100 GPU.", "Our DFT code, r²SCAN single point, 4 runs (160 atoms, 6 k-points): 59 s to 3.8 min each on 16 vCPUs, summing to 10 min.", "Our DFT code, r²SCAN DFPT permittivity and Born charges with their ground state (32 atoms, 24 k-points, 144-point k-mesh for the field's response in a reduced basis): 6.2 min on 16 vCPUs (AMD EPYC 9R45).", "phono3py and FourPhonon, phonon Boltzmann transport with three-phonon scattering and randomly sampled four-phonon processes, after a fit of force constants to given forces (32 atoms, 245 three-phonon q-points): 5.3 min on 16 vCPUs (AMD EPYC).", "Together these used 13 vCPU-hours and 11 s of an H100."]}}